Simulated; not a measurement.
{"formula": "La5Mg4Zn", "space_group": "P4/mmm", "property": "magnetic moments under pressure", "method": {"name": "r²SCAN, from cells of slightly less and more volume with the shape and atoms relaxed, at 0 K", "program": "dft", "known_error": "In our tests of r²SCAN on three strongly magnetic metals, the net moment's fall with pressure was within 12% of the measured one in two of them, but three times too small in YFe₂, and in 29 crystals whose d ln m/d ln V was 1 or more, another meta-GGA found no magnetic order in half, and typically differed by a factor of two in the rest."}, "caution": "The crystal's structure or ground state is in some doubt; see the notes after the results.", "structure": {"cell": {"a": 3.909, "c": 19.944}, "sites": [["La", "1a", 0, 0, 0], ["La", "2g", 0, 0, 0.2039], ["La", "2g", 0, 0, 0.4146], ["Mg", "2h", 0.5, 0.5, 0.102], ["Mg", "2h", 0.5, 0.5, 0.3069], ["Zn", "1d", 0.5, 0.5, 0.5]], "relaxed_in": "r²SCAN", "starting_structure": "a calculated one from the Alexandria database"}, "values": {"log_moment_slope_with_log_volume": 4.49, "hydrostatic_bulk_modulus_GPa": 35.9}, "ground_state": {"method": "r²SCAN", "program": "dft", "energy_above_hull_meV_per_atom": 2, "magnetic_order": "ferrimagnetic", "kind_of_order_is_decided_in_this_method": false}, "notes_on_the_results": {"notes": ["With 2% less and more volume (steps of 0.02 in ln V), and the shape and atoms relaxed, in the same magnetic order, the pressure changes by +0.74 and −0.70 GPa, which is a bulk modulus of 35.9 GPa. Each 1% of volume changes a by 0.30% and c by 0.41%.", "The integral of the spin density's size, which is 0.10 μB per atom, changes by −9.64% when squeezed and by +8.33% when stretched, so d ln m/d ln V is 4.49.", "The remaining notes are on the crystal's structure and ground state.", "The magnetic order is undecided, since the lowest states are too close to rank with confidence. DFT often gives a metal weak moments that the real one lacks, so this one's may not be real."]}, "run_times": {"this_property": ["r²SCAN relaxation in a fixed cell, 5 runs (10 atoms, 324 k-points, spin-polarised): from 23 s (1 step) to 47 s (3 steps) on 16 vCPUs, summing to 2.8 min."]}}